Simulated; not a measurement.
{"formula": "Ba2Mg17", "space_group": "R-3m", "property": "surface energy and work function", "of": {"face": "(1 1 -2 0)", "terminations": ["half a plane of Mg, with Mg at 0.67 Å beneath it as cut", "half a plane of Mg, with Ba2Mg5 at 1.55 Å beneath it as cut"]}, "method": {"name": "r²SCAN on a slab", "program": "dft", "known_error": "In our r²SCAN tests, work functions were 0.2 eV too low on average and up to 0.7 (37 faces of 16 crystals), and five elements' mean surface energies within 21% of measurement; compounds' are untested."}, "notes": ["The surface stress is rough: in our test on one face of a metal, it went from 0.8 to 1.9 N/m with the mesh and the thickness.", "The cut leaves half of one plane on each side, and a face that ends in a whole plane can have very different values.", "The cut breaks 25.2 Mg–Mg (3.04 to 3.45 Å) and 14.7 Ba–Mg (3.78 to 4.10 Å) bonds per nm², for the two new faces together.", "The slab's two sides differ, so its energy and stress are their means, and any pair of numbers is in the order of the terminations.", "The slab is bare and stoichiometric. A learned potential (PET-OMat) chose its cut and starting positions, from which r²SCAN relaxed it, with its middle held. A reconstruction may have been missed, and no other thickness was tried."], "values": {"mean_surface_energy_J_per_m2": 0.74, "work_function_eV": [3.63, 3.17], "mean_tensile_surface_stress_averaged_over_directions_N_per_m": 0.3, "outer_atoms_move_out_from_slab_middle_A": [{"Mg": -0.32}, {"Mg": -0.26}]}, "structure": {"cell": {"a": 10.623, "c": 15.527}, "sites": [["Ba", "6c", 0, 0, 0.3388], ["Mg", "6c", 0, 0, 0.0976], ["Mg", "9d", 0.5, 0, 0.5], ["Mg", "18f", 0.2916, 0, 0], ["Mg", "18h", 0.1661, 0.8339, 0.1798]], "relaxed_in": "r²SCAN", "starting_structure": "a calculated one from the Materials Project", "slab": {"atoms": 38, "thickness_A": 10.6, "surface_cell": {"a": 8.03, "b": 12.03, "gamma": 80.5}}}, "ground_state": {"method": "r²SCAN", "program": "dft", "energy_above_hull_meV_per_atom": 0, "magnetic_order": "none"}, "notes_on_the_results": {"notes": ["Another cut of this face gives 0.72 J/m², as the mean of its two sides."]}, "run_times": {"this_property": ["The learned potential PET-OMat, first guess at the structure, which DFT may not use (19 atoms): 12 s on 4 vCPUs (Intel Xeon).", "The learned potential PET-OMat, screening and relaxations of candidate slabs, 3 runs (at most 112 atoms): from 59 s (1 face) to 2.6 min (12 faces) on 16 vCPUs (AMD EPYC), summing to 4.9 min.", "r²SCAN relaxation in a fixed cell, 6 runs (cell with vacuum, 4 steps): from 29 s (38 atoms, 25 k-points) to 89 s (76 atoms, 15 k-points) on 16 vCPUs, summing to 5.4 min.", "r²SCAN single point, 10 runs: from 30 s (38 atoms, 42 k-points, cell with vacuum) to 2.5 min (76 atoms, 28 k-points, cell with vacuum) on 16 vCPUs, summing to 14 min.", "Together these used 6.4 vCPU-hours.", "These runs were for 6 cuts of its faces together."]}}